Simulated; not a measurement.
{"material": "Fm-3m Co₂MnSi(211) on I4/mmm TiGa₃(101)", "family": "joints between two conductors", "design": {"substrate": "TiGa3", "film": "Co2MnSi", "fit": 1}, "method": "One abrupt interface between two stoichiometric slabs in vacuum, at 0 K, with the film strained to the substrate. Indices are on the axes of each space group's standard setting. Each crystal was relaxed beforehand in r²SCAN+rVV10 in VASP. The learned potential PET-MAD ranked its faces and endings, and with D3 chose the arrangement, and but for magnetic metals and some other magnets set the film's thinning and inner displacements and each slab's far face, which DFT holds as they are. r²SCAN+rVV10 in our DFT code (PAW, 480 eV, dipole correction) relaxed up to 6 Å on each side of the interface, and the same atoms of each slab alone, for up to three pairs of endings. The values are those of the pair with the highest work of separation less the cost of its two cuts, which is the potential's.", "check_against_measurements": {"summary": "The works were compared with published values for 30 pairs. The 6 pairs of solid elements, whose values rest on estimated surface energies, were 0.27 J/m² off (root mean square), but the 24 of a metal on a carbide, nitride or boride, mostly measured as liquid drops and then raised by 28% (the median by which the solid metals' calculated surface energies exceed their liquids' measured surface tensions), were 1.3 J/m² too high on average, and their differences hardly beat predicting none (1.15 against 1.26 J/m²). The work functions of 41 faces, nearly all of elements, were 0.31 eV off, and 0.11 eV too low on average. Works between other compounds, and the distance, are unchecked. About a fifth of the library was added after this comparison: most of its magnets, ordered alloys and semimetals, every crystal of over 24 atoms, and those with Pr, Nd or a noble gas.", "properties": {"work of separation": {"bar": "missed, with an error in a change of 1.18 J/m², against a bar of 0.45 and 1.44 for predicting no change", "least_change_taken_as_resolved": "1.45 J/m²"}, "contact potential": {"bar": "missed, with an error in a change of 0.41 eV, against a bar of 0.30 and 0.82 for predicting no change", "least_change_taken_as_resolved": "0.45 eV"}}}, "known_limit": "Where a line on other endings gives only their values, their warnings weren't printed. Such an ending may have a field, charge in its bands, next to no gap or rearranged atoms, as about half of those in a test of junctions did.", "warnings": ["Nothing tests whether the two crystals would react, or whether this interface could be grown. Other faces, endings or oxygen contents can give very different values."], "substrate": {"formula": "TiGa3", "space_group": "I4/mmm", "lattice_lengths_A": [3.751, 3.751, 8.709], "face": "(101)", "cells_in_the_ending": 1, "outer_planes_before_relaxing": "Ga, Ti at 0.9 Å, Ga at 1.7 Å, Ga at 2.6 Å", "bare_work_function_eV": 4.49}, "film": {"formula": "Co2MnSi", "space_group": "Fm-3m", "lattice_lengths_A": [5.573, 5.573, 5.573], "face": "(211)", "cells_in_the_ending": 1, "outer_planes_before_relaxing": "Co₂MnSi, Co₂MnSi at 1.1 Å, Co₂MnSi at 2.3 Å", "note": "The lattice lengths are the unstrained crystal's, and the bare levels the strained film's.", "bare_work_function_eV": 4.36}, "fit": "1 cell of Co₂MnSi(211) on 2 of TiGa₃(101), with [01-1] along [010], in 35.6 Å² and 76 atoms; the film is strained by −1.8% and −4.8% in the plane and +3.6% along its normal", "values": {"work_of_separation_J_per_m2": 3.76, "shortest_distance_across_A": 2.26, "contact_potential_eV": -0.13}, "standard_errors": {}, "definitions": {"work_of_separation_J_per_m2": "The energy to part the interface into two relaxed slabs, with the film still strained.", "shortest_distance_across_A": "The shortest distance between an atom of the substrate and one of the film.", "contact_potential_eV": "The film's work function less the substrate's, on the bare faces that join."}, "search": ["the learned potential PET-MAD, with D3's dispersion, relaxed 32 placings of 2 pairs of endings, and has a work of separation of 3.90 J/m² for this one", "TiGa₃ ends, before relaxing and in one cell of its face, in Ga, Ti at 0.9 Å, Ga at 1.7 Å, Ga at 2.6 Å", "Co₂MnSi ends, before relaxing and in one cell of its face, in Co₂MnSi, Co₂MnSi at 1.1 Å, Co₂MnSi at 2.3 Å", "the potential has no spin, and was given Ni in place of Co", "in the search, ferromagnetic Co₂MnSi kept its bulk's structure throughout"], "other_endings": ["in the same DFT with TiGa₃ ending in Ga, Ga at 0.9 Å, Ti at 1.7 Å, Ga at 2.6 Å, which ranks 0.70 J/m² behind: contact potential −0.06 eV and work of separation 3.06 J/m² (its joined cell's furthest atom, of Ga, moved 1.76 Å; less sure, for a rearranged joined cell)"], "bonding": "shortest distance across 2.26 Å (Co–Ga, the film's atom first); contacts within 1.17 times their covalent radii and 0.7 Å of both atoms' shortest: Co–Ga 11.2 per nm² at 2.26–2.46 Å, Si–Ga 2.8 per nm² at 2.38 Å, Co–Ti 8.4 per nm² at 2.40–2.89 Å, Mn–Ga 11.2 per nm² at 2.63–2.87 Å, Si–Ti 5.6 per nm² at 2.85–2.97 Å, Mn–Ti 5.6 per nm² at 2.88–2.89 Å", "structure": {"cell_A": [[3.751, 0.0, 0.0], [0.0, 9.482, 0.0], [0.0, 0.0, 40.32]], "symbols": "Ga Ga Ti Ga Ga Ga Ti Ga Ga Ga Ti Ga Ga Ga Ti Ga Ga Ga Ti Ga Ga Ga Ti Ga Ga Ga Ti Ga Ga Ga Ti Ga Co Co Mn Si Co Co Mn Si Co Co Mn Si Co Co Mn Si Co Co Mn Si Co Co Mn Si Co Co Mn Si Co Co Mn Si Co Co Mn Si Co Co Mn Si Co Co Mn Si", "substrate_atoms": 32, "positions_from_the_learned_potential_A": [[1.88, 3.68, 7.21], [3.75, 2.08, 7.85], [1.87, 0.25, 8.74], [1.88, 2.99, 9.72], [0.0, 1.0, 10.5], [3.75, 3.77, 11.36], [1.88, 1.77, 12.22], [1.88, 4.52, 13.08], [3.75, 2.52, 13.94], [1.88, 0.55, 14.8], [1.87, 3.25, 15.71], [0.0, 1.29, 16.61], [0.0, 3.87, 17.47], [1.88, 1.96, 18.56], [3.75, 0.11, 19.55], [0.02, 2.92, 20.15], [0.0, 8.42, 7.21], [1.87, 6.82, 7.85], [3.75, 5.0, 8.74], [3.75, 7.73, 9.72], [1.88, 5.74, 10.5], [1.87, 8.51, 11.36], [3.75, 6.51, 12.22], [3.75, 9.26, 13.08], [1.88, 7.26, 13.94], [3.75, 5.21, 14.77], [3.75, 8.02, 15.63], [1.87, 5.99, 16.41], [1.88, 9.0, 17.34], [3.75, 6.63, 18.02], [1.88, 4.8, 19.04], [1.87, 7.49, 19.34], [1.9, 2.27, 33.11], [1.9, 7.01, 33.11], [1.9, 4.64, 33.11], [1.9, 9.38, 33.11], [0.02, 8.59, 31.93], [0.02, 3.85, 31.93], [0.02, 1.48, 31.93], [0.02, 6.22, 31.93], [1.9, 5.43, 30.75], [1.9, 0.69, 30.75], [1.9, 7.8, 30.75], [1.9, 3.06, 30.75], [0.02, 2.27, 29.58], [0.02, 7.01, 29.58], [0.02, 4.64, 29.58], [0.02, 9.38, 29.58], [1.9, 8.59, 28.4], [1.9, 3.85, 28.4], [1.9, 1.48, 28.4], [1.9, 6.22, 28.4], [0.02, 5.43, 27.22], [0.02, 0.69, 27.22], [0.02, 7.8, 27.22], [0.02, 3.06, 27.22], [1.9, 2.27, 26.04], [1.9, 7.01, 26.04], [1.9, 4.64, 26.04], [1.9, 9.38, 26.04], [0.02, 8.59, 24.86], [0.02, 3.85, 24.86], [0.02, 1.48, 24.86], [0.02, 6.22, 24.86], [1.9, 5.43, 23.68], [1.9, 0.69, 23.68], [1.9, 7.8, 23.68], [1.9, 3.06, 23.68], [0.02, 2.27, 22.5], [0.02, 7.01, 22.5], [0.02, 4.64, 22.5], [0.02, 9.38, 22.5], [1.9, 8.59, 21.32], [1.9, 3.85, 21.32], [1.9, 1.48, 21.32], [1.9, 6.22, 21.32]], "relaxed_positions_A": [[1.88, 3.68, 7.21], [3.75, 2.08, 7.85], [1.87, 0.25, 8.74], [1.88, 2.99, 9.72], [0.0, 1.0, 10.5], [3.75, 3.77, 11.36], [1.88, 1.77, 12.22], [1.88, 4.52, 13.08], [3.75, 2.52, 13.94], [1.88, 0.54, 14.8], [1.88, 3.26, 15.71], [0.0, 1.28, 16.56], [0.0, 3.93, 17.46], [1.88, 1.99, 18.41], [3.75, 0.07, 19.46], [0.0, 3.07, 20.11], [0.0, 8.42, 7.21], [1.87, 6.82, 7.85], [3.75, 5.0, 8.74], [3.75, 7.73, 9.72], [1.88, 5.74, 10.5], [1.87, 8.51, 11.36], [3.75, 6.51, 12.22], [3.75, 9.26, 13.08], [1.88, 7.26, 13.94], [3.75, 5.24, 14.78], [3.75, 8.01, 15.62], [1.88, 6.0, 16.43], [1.88, 8.91, 17.35], [3.75, 6.73, 18.08], [1.88, 4.85, 19.1], [1.87, 7.52, 19.51], [1.88, 2.54, 33.06], [1.88, 7.28, 33.06], [1.88, 4.91, 33.06], [1.88, 9.65, 33.06], [0.01, 8.86, 31.88], [0.01, 4.12, 31.88], [0.01, 1.75, 31.88], [0.01, 6.49, 31.88], [1.88, 5.7, 30.7], [1.88, 0.96, 30.7], [1.88, 8.07, 30.7], [1.88, 3.33, 30.7], [0.01, 2.54, 29.52], [0.01, 7.28, 29.52], [0.01, 4.91, 29.52], [0.01, 9.65, 29.52], [1.88, 8.86, 28.34], [1.88, 4.12, 28.34], [1.88, 1.75, 28.34], [1.88, 6.49, 28.34], [0.01, 5.7, 27.17], [0.01, 0.96, 27.17], [0.01, 8.07, 27.17], [0.01, 3.33, 27.17], [1.88, 2.5, 26.01], [1.88, 7.24, 26.01], [1.88, 4.86, 26.02], [1.88, 9.63, 26.0], [0.01, 8.81, 24.87], [0.01, 4.06, 24.8], [0.01, 1.68, 24.81], [0.01, 6.43, 24.85], [1.88, 5.59, 23.74], [1.88, 0.86, 23.6], [1.88, 7.99, 23.73], [1.88, 3.22, 23.66], [0.01, 2.4, 22.48], [0.01, 7.17, 22.61], [0.01, 4.81, 22.39], [0.01, 9.52, 22.43], [1.88, 8.65, 21.47], [1.88, 3.98, 21.34], [1.88, 1.52, 21.11], [1.88, 6.3, 21.55]], "largest_force_eV_per_A": 0.065}, "run_times": ["structure search with the learned potential PET-MAD and D3 (76 atoms): 168 s on 16 vCPUs (Intel Xeon).", "r²SCAN+rVV10 relaxation of a slab in our DFT code, 4 runs (32 to 76 atoms): 33 to 806 s each on 16 vCPUs (AMD EPYC, Intel Xeon).", "r²SCAN+rVV10 single point of a slab in our DFT code, 5 runs (32 to 76 atoms): 25 to 685 s each on 16 vCPUs (AMD EPYC, Intel Xeon).", "r²SCAN+rVV10 relaxation of a slab in our DFT code (76 atoms): 3,200 s on 16 vCPUs (Intel Xeon)."]}